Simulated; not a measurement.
{"formula": "BiTiO3Cl", "space_group": "C2/m", "property": "relaxed structure and formation energy", "method": {"name": "r²SCAN+rVV10", "program": "dft", "known_error": "On layered crystals in our tests, it missed measured formation enthalpies by 0.08 eV per atom and volumes by 1.9% on average. Its competing phases and elements may have used any of our builds. Put on one zero, their energies agreed within 0.13 meV per atom in nine of ten, but about one magnetic run in fifty ended in another state."}, "notes": ["A learned potential took the relaxation's first steps, and DFT finished it. No distortion of lower symmetry was looked for, except any that an order of spins or orbitals brings, so the crystal may be unstable against one.", "The values with spin–orbit coupling rest on a further run, with no atom moved. All the others leave it out. In our tests on four compounds of Pb, formation energies lay 0.12 eV per atom below measured enthalpies on average without the coupling, and 0.03 below with it.", "The hull is built from a list of measured and predicted phases of these elements, in the same method. Most of those were relaxed by a learned potential and then loosely by DFT, which in a few left the potential's cell as it was.", "In our tests the cohesive energies of 22 transition metals missed by 0.4 eV per atom on average, and a compound carries its elements' errors in proportion.", "Without spin–orbit coupling, which lowers free atoms of Tl, Pb, Bi and Po, the cohesive energy is too high.", "A label such as O1 counts that element's sites, in the structure's order.", "Our list of phases has no other structure of this formula, so none was compared.", "Without spin–orbit coupling, a wide gap in r²SCAN+rVV10 of an oxide of Bi is typically within about 10% of the measured edge of absorption.", "With spin–orbit coupling a gap in r²SCAN+rVV10 is usually too narrow, so it needn't be nearer the real one than the gap without."], "structure": {"cell": {"a": 9.602, "b": 3.854, "c": 10.802, "beta": 108.16}, "sites": [["Bi", "4i", 0.2302, 0, 0.2091], ["Ti", "4i", 0.3769, 0, 0.5621], ["O", "4i", 0.164, 0, 0.4441], ["O", "4i", 0.3355, 0, 0.7208], ["O", "4i", 0.4181, 0, 0.3848], ["Cl", "4i", 0.1004, 0, 0.8907]], "relaxed_in": "r²SCAN+rVV10", "before_relaxation": {"source": "a calculated one, made by putting other elements into a structure from the Materials Project or the Crystallography Open Database and relaxing it with the learned potential PET-OMat", "space_group": "C2/m", "cell": {"a": 9.754, "b": 3.884, "c": 11.023, "beta": 107.25}, "sites": [["Bi", "4i", 0.2399, 0, 0.2124], ["Ti", "4i", 0.3754, 0, 0.5632], ["O", "4i", 0.1662, 0, 0.4464], ["O", "4i", 0.3337, 0, 0.7198], ["O", "4i", 0.4219, 0, 0.3863], ["Cl", "4i", 0.1016, 0, 0.8917]]}}, "values": {"formation_energy_eV_per_atom": -2.404, "energy_above_hull_meV_per_atom": 38, "cohesive_energy_eV_per_atom": 5.29, "band_gap_eV": 2.82, "gap_is_direct": false, "least_direct_gap_eV": 3.14, "density_g_per_cm3": 5.95, "volume_Å3_per_atom": 15.83, "magnetic_order": "none", "formation_energy_with_spin_orbit_eV_per_atom": -2.324, "band_gap_with_spin_orbit_eV": 2.66, "least_direct_gap_with_spin_orbit_eV": 2.9, "dimensions_of_bonding": 2, "is_polar": false, "nearest_neighbours_Å": {"Ti–O": 1.87, "Bi–O": 2.17, "Bi–Cl": 2.94}, "neighbours": {"Bi": "4 O (1 at 2.17, 2 at 2.23 and 1 at 2.80 Å) and 4 Cl (2 at 2.94, 1 at 3.02 and 1 at 3.27 Å)", "Ti": "6 O at 1.87 to 2.07 Å [TiO₆ octahedron, uneven bonds, angles 78 to 103°]", "O1": "3 Ti (2 at 1.96 and 1 at 2.04 Å) and 1 Bi at 2.80 Å", "O2": "1 Ti at 1.88 Å and 2 Bi at 2.23 Å", "O3": "2 Ti at 1.87 and 2.07 Å and 1 Bi at 2.17 Å", "Cl": "4 Bi (2 at 2.94, 1 at 3.02 and 1 at 3.27 Å)"}, "shortest_distances_of_other_pairs_Å": {"Ti–Ti": 3.06, "Bi–Ti": 3.53, "Bi–Bi": 3.85}, "lowest_mixture_of_other_formulas": [{"formula": "TiO2", "space_group": "Pbcn", "share_of_atoms": 0.5, "formation_energy_eV_per_atom": -3.38, "structure_is_from": "the Materials Project"}, {"formula": "BiOCl", "space_group": "P4/nmm", "share_of_atoms": 0.5, "formation_energy_eV_per_atom": -1.504, "structure_is_from": "the Materials Project"}], "energy_above_that_mixture_meV_per_atom": 38}, "notes_on_the_results": {"notes": ["Through its 4 O and 4 Cl, Bi shares edges with 5 Bi and 3 Ti, and corners with 4 Bi and 1 Ti. Through its 6 O, Ti shares edges with 3 Bi and 3 Ti, and corners with 1 Bi and 2 Ti (Ti–O–Ti 158°).", "The strongest bonds, judged by their lengths, form layers, and the shortest contact between those is Bi–Cl at 3.27 Å.", "The formation energy is relative to rhombohedral Bi, ω-Ti (lower in r²SCAN+rVV10 than its usual form), O₂ molecules and Cl₂ molecules.", "The TiO₂ in the mixture lies 9 meV per atom below its usual form, which is in space group P4_2/mnm (COD 9001681).", "No moments survive from a start with parallel spins.", "The band gap is indirect, from a point near k = (0.08, 0.54, 0.45) to Γ. The least direct gap lies at a point near k = (0.79, 0, 0.13). Here k is in the reciprocal axes of the conventional cell."]}, "run_times": {"relaxation_and_ground_state": ["r²SCAN+rVV10 single point, 2 runs (12 atoms): 7 s (36 k-points) and 11 s (48 k-points, spin-polarised) on 4 vCPUs (Intel Xeon).", "r²SCAN+rVV10 relaxation, 2 runs (12 atoms): 7 s (200 k-points, 2 steps) and 8 s (48 k-points, 10 steps) on 16 vCPUs (Intel Xeon).", "r²SCAN+rVV10 single point with band energies (12 atoms, 48 k-points, bands at 103 k-points): 7 s on 16 vCPUs (Intel Xeon).", "r²SCAN+rVV10 single point with band energies, 2 runs (12 atoms, 48 k-points): 11 s (bands at 11 k-points) and 16 s (bands at 36 k-points) on 4 vCPUs (Intel Xeon).", "r²SCAN+rVV10+SOC single point with band energies, 2 runs (12 atoms, 36 k-points): 9 s (bands at 14 k-points) and 10 s (with a search for the band edges over many further k-points) on 16 vCPUs (Intel Xeon).", "Together these used 14 vCPU-minutes."]}}